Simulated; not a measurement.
{"formula": "Ti4CBi2N", "space_group": "P-3m1", "property": "plasma frequency and Fermi velocity", "method": {"name": "r²SCAN", "program": "The DFT code and BoltzTraP2 26.3.1", "known_error": "In our tests on 28 metals, its plasma frequencies missed the measured ones by 13% in the median and were mostly too high, most of all in the magnets Fe and FeSn, at 1.7 and 2.6 times the measured."}, "notes": ["BoltzTraP2 interpolated the bands from 198 irreducible k-points. The sums over the Fermi surface are at 300 K, without spin–orbit coupling. The plasma frequency is Drude's, unscreened. All electrons are taken to have one mean free path λ, which isn't calculated. Correlations that make electrons heavier are left out."], "caution": "The crystal's structure or ground state is in some doubt; see the notes after the results.", "structure": {"cell": {"a": 3.294, "c": 13.321}, "sites": [["Ti", "2d", "1/3", "2/3", 0.0777], ["Ti", "2d", "1/3", "2/3", 0.4282], ["C", "1a", 0, 0, 0], ["Bi", "2d", "1/3", "2/3", 0.7463], ["N", "1b", 0, 0, 0.5]], "relaxed_in": "r²SCAN", "starting_structure": "a calculated one from the Open Quantum Materials Database"}, "values": {"plasma_frequency_eV": 4.86, "rms_fermi_velocity_1e5_m_per_s": 4.65, "resistivity_times_mean_free_path_1e-16_ohm_m2": 10.9, "lowest_plasma_frequency_eV": 3.2, "highest_plasma_frequency_eV": 5.5, "resistivity_times_mean_free_path_along_best_axis_1e-16_ohm_m2": 8.47, "resistivity_times_mean_free_path_along_worst_axis_1e-16_ohm_m2": 26.3}, "ground_state": {"method": "r²SCAN", "program": "dft", "energy_above_hull_meV_per_atom": 102, "magnetic_order": "none", "kind_of_order_is_decided_in_this_method": false}, "notes_on_the_results": {"notes": ["The plasma frequency is 5.50 eV in the ab plane and 3.20 along c, with a root mean square of 4.86. On their own k-mesh, these sums have 0.65 states per eV and atom at the Fermi level.", "The resistivity times λ is 8.47 × 10⁻¹⁶ Ω m² in the ab plane and 26.3 along c, with a harmonic mean of 10.9.", "The remaining notes are on the crystal's structure and ground state.", "The magnetic order is undecided, since the lowest states are too close to rank with confidence."]}, "run_times": {"this_property": ["r²SCAN single point with band energies (8 atoms, 432 k-points, bands at 88 k-points): 11 s on 4 vCPUs (AMD EPYC).", "r²SCAN single point with band energies, 2 runs (8 atoms, 432 k-points): 7 s (bands at 198 k-points) and 13 s (bands at 320 k-points) on 16 vCPUs (AMD EPYC).", "BoltzTraP2, band interpolation and Boltzmann transport, 2 runs (8 atoms, 8 bands): 5 s (198 irreducible k-points) and 11 s (88 irreducible k-points) on 4 vCPUs (AMD EPYC).", "Together these used 7.1 vCPU-minutes."]}}